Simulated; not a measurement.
{"formula": "La6ZnSn2", "space_group": "P-62m", "property": "electric field gradients and quadrupole couplings", "method": {"name": "r²SCAN", "program": "dft", "known_error": "In our tests on 74 crystals, none a known magnet or with a U, 83 quadrupole couplings lay typically 10% from the measured ones, but small ones can be far off, and in four salts with nearly degenerate d orbitals Fe's Mössbauer splittings were mostly 1.6 to 3 times too large."}, "notes": ["The gradients are for atoms at rest. Vzz is the tensor's principal value of largest size. A coupling is the size of eQVzz/h, for the isotope's tabulated quadrupole moment Q (Stone, IAEA, INDC(NDS)-0833, 2021). A site's number counts its element's sites in the structure's order.", "Spin–orbit coupling is left out, which can move the gradients at and beside Sn. In our tests it moved some heavy elements' by next to nothing, and Bi's in Bi₂Se₃ by over half.", "The gradients are those of the magnetic state, whose order, uneven filling of the orbitals or slight distortion can give a site a gradient or an asymmetry that the structure's symmetry forbids. Where it makes a site's atoms differ, the largest is given. An NQR line leaves out the hyperfine field of that order, which would split it.", "The remaining notes are on the crystal's structure and ground state.", "r²SCAN can give a metal moments that are too large, or that the real one lacks, and can choose the wrong order."], "caution": "Some of these results are doubtful; see the notes after them.", "values": {"sites": {"La1": {"Vzz_1e21_V_per_m2": 9.65, "asymmetry": 0.78, "Vzz_axis": "at right angles to c (towards a neighbouring Zn)", "isotope": "139La", "quadrupole_coupling_size_MHz": 48.1, "highest_NQR_line_MHz": 9.63}, "La2": {"Vzz_1e21_V_per_m2": -11.7, "asymmetry": 0.24, "Vzz_axis": "along c", "isotope": "139La", "quadrupole_coupling_size_MHz": 58.2, "highest_NQR_line_MHz": 12.4}, "Zn": {"Vzz_1e21_V_per_m2": -0.63, "asymmetry": 0.0, "isotope": "67Zn", "quadrupole_coupling_size_MHz": 1.84, "highest_NQR_line_MHz": 0.553}, "Sn": {"Vzz_1e21_V_per_m2": -1.33, "asymmetry": 0.0}}}, "structure": {"cell": {"a": 8.377, "c": 4.795}, "sites": [["La", "3f", 0.4378, 0, 0], ["La", "3g", 0.7802, 0, 0.5], ["Zn", "1a", 0, 0, 0], ["Sn", "2d", "1/3", "2/3", 0.5]], "relaxed_in": "r²SCAN", "starting_structure": "a calculated one from the Alexandria database"}, "ground_state": {"method": "r²SCAN", "program": "dft", "energy_above_hull_meV_per_atom": 6, "magnetic_order": "ferromagnetic"}, "notes_on_the_results": {"notes": ["At Zn and Sn, a coarser mesh of k-points may change the gradient by up to a quarter, or by 0.04 × 10²¹ V/m² where it is small.", "The remaining notes are on the crystal's structure and ground state.", "Started from a learned potential's guess instead, DFT relaxes the crystal into another form, with space group P-62m and 33.15 Å³ per atom, which is 4 meV per atom lower."]}, "run_times": {"this_property": ["r²SCAN single point with electric field gradients, 2 runs (9 atoms, spin-polarised): 57 s (832 k-points) and 2.4 min (1,700 k-points) on 16 vCPUs (AMD EPYC)."]}}